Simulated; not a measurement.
{"formula": "Sr3AlSb3", "space_group": "Cmce", "property": "Seebeck coefficient against doping and temperature", "of": {"carriers": "electrons"}, "method": {"name": "Boltzmann equation at a constant relaxation time, on HSE06's bands with spin–orbit coupling, as our own script fitted them to its levels and r²SCAN's", "program": "The DFT code and BoltzTraP2 26.3.1", "known_error": "In our tests on 16 doped crystals with gaps under 1 eV in r²SCAN, it missed 66 measured coefficients by 20 μV/K in the median, and nine in ten by under 70. Our checks add no k-points between the lines that a note describes, so a value can occasionally be off by several times what they show, above all where many bands cross near an edge, as in a supercell."}, "notes": ["Each mass is that of one parabolic band with as many electrons and the same conductivity or Seebeck coefficient. Those are of the electrons alone, and count the undoped crystal's own among them.", "The values without an axis are for grains of all orientations side by side.", "While one sign of carrier conducts, the coefficient depends on how the relaxation time changes with energy, and not on its length. The second set of values has scattering in proportion to the density of states, which in doped crystals missed measurements by more, nearly always falling short, and sometimes had the wrong sign.", "Doping only moves the Fermi level in the static crystal's bands, which is crude at 10²¹ per cm³. Phonon drag and polarons are left out, and whether the crystal can be so doped or so heated isn't calculated.", "The remaining notes are on the crystal's structure and ground state.", "Without spin–orbit coupling, a narrow gap in r²SCAN+rVV10 of a compound of Sb, Te, Hg or Tl can be too wide as well as too narrow.", "With spin–orbit coupling a gap in r²SCAN+rVV10 is usually too narrow, so it needn't be nearer the real one than the gap without."], "caution": "Some of these results are doubtful; see the notes after them.", "structure": {"cell": {"a": 20.419, "b": 6.906, "c": 13.525}, "sites": [["Sr", "8f", 0, 0.1888, 0.1466], ["Sr", "16g", 0.1758, 0.1968, 0.8702], ["Al", "8d", 0.4138, 0, 0], ["Sb", "8f", 0, 0.2126, 0.3929], ["Sb", "16g", 0.1605, 0.2114, 0.6223]], "relaxed_in": "r²SCAN+rVV10", "starting_structure": "a calculated one from the Materials Project"}, "values": {"net_doping_per_cm3": [1e+18, 1e+19, 1e+20, 1e+21], "seebeck_coefficient_microvolt_per_K": {"300 K": [-389, -200, -71, -34], "600 K": [-497, -304, -147, -59], "900 K": [-458, -380, -208, -81]}, "seebeck_coefficient_with_scattering_by_density_of_states_microvolt_per_K": {"300 K": [-337, -152, -18, -15], "600 K": [-422, -228, -58, -29], "900 K": [-418, -284, -106, -35]}, "seebeck_coefficient_by_axis_microvolt_per_K": {"a": {"300 K": [-389, -200, -65, -27], "600 K": [-489, -295, -132, -47], "900 K": [-424, -363, -189, -69]}, "b": {"300 K": [-391, -203, -70, -40], "600 K": [-497, -303, -143, -70], "900 K": [-465, -380, -207, -93]}, "c": {"300 K": [-386, -198, -76, -31], "600 K": [-503, -310, -160, -56], "900 K": [-472, -392, -219, -75]}}, "conductivity_over_relaxation_time_1e18_per_ohm_m_s": {"300 K": [0.06, 0.59, 4.9, 31], "600 K": [0.052, 0.51, 4.5, 29], "900 K": [0.054, 0.44, 4.0, 28]}, "conductivity_over_relaxation_time_by_axis_1e18_per_ohm_m_s": {"a": {"300 K": [0.048, 0.47, 3.8, 19], "600 K": [0.041, 0.4, 3.3, 17], "900 K": [0.04, 0.32, 2.8, 16]}, "b": {"300 K": [0.065, 0.64, 5.5, 31], "600 K": [0.057, 0.56, 4.9, 31], "900 K": [0.058, 0.47, 4.3, 31]}, "c": {"300 K": [0.068, 0.66, 5.4, 42], "600 K": [0.059, 0.58, 5.2, 40], "900 K": [0.063, 0.52, 4.9, 37]}}, "undoped_seebeck_coefficient_microvolt_per_K": {"600 K": -53, "900 K": -36}, "undoped_seebeck_coefficient_with_scattering_by_density_of_states_microvolt_per_K": {"600 K": -328, "900 K": -195}, "undoped_seebeck_coefficient_by_axis_microvolt_per_K": {"a": {"600 K": -5, "900 K": 31}, "b": {"600 K": -112, "900 K": -60}, "c": {"600 K": -34, "900 K": -59}}, "undoped_conductivity_over_relaxation_time_1e18_per_ohm_m_s": {"600 K": 0.0011, "900 K": 0.029}, "undoped_conductivity_over_relaxation_time_by_axis_1e18_per_ohm_m_s": {"a": {"600 K": 0.00087, "900 K": 0.023}, "b": {"600 K": 0.0011, "900 K": 0.031}, "c": {"600 K": 0.0013, "900 K": 0.034}}, "undoped_carriers_of_each_sign_per_cm3": {"600 K": 1.1e+16, "900 K": 3.6e+17}, "fermi_level_above_the_conduction_band_bottom_eV": {"300 K": [-0.05, 0.02, 0.15, 0.41], "600 K": [-0.17, -0.04, 0.12, 0.4], "900 K": [-0.3, -0.13, 0.07, 0.38]}, "conductivity_mass_in_electron_masses": {"300 K": [0.47, 0.48, 0.58, 0.91], "600 K": [0.54, 0.55, 0.63, 0.96], "900 K": [0.64, 0.65, 0.71, 1.0]}, "seebeck_mass_in_electron_masses": {"300 K": [0.44, 0.45, 0.53, 1.1], "600 K": [0.51, 0.52, 0.64, 1.0], "900 K": [0.64, 0.65, 0.74, 0.94]}, "highest_power_factor_over_relaxation_time_1e10_W_per_m_K2_s": {"300 K": 4.4, "600 K": 13, "900 K": 23}, "doping_at_that_power_factor_per_cm3": {"300 K": 5e+20, "600 K": 5e+20, "900 K": 4e+20}, "seebeck_coefficient_at_that_power_factor_microvolt_per_K": {"300 K": -49, "600 K": -90, "900 K": -125}, "with_a_coefficient_of_at_least_100_microvolt_per_K": {"highest_power_factor_over_relaxation_time_1e10_W_per_m_K2_s": {"300 K": 2.6, "600 K": 13}, "doping_at_that_power_factor_per_cm3": {"300 K": 3e+19, "600 K": 4e+20}, "seebeck_coefficient_at_that_power_factor_microvolt_per_K": {"300 K": -136, "600 K": -101}}, "gap_of_these_bands_eV": 0.83}, "ground_state": {"method": "r²SCAN+rVV10", "program": "dft", "energy_above_hull_meV_per_atom": 0, "magnetic_order": "none"}, "notes_on_the_results": {"notes": ["The bands are r²SCAN's, corrected by a fit to HSE06's own levels at 34 k-points. Near the edges the fit misses a point that is left out of it by about 2 meV, on average.", "The bands have a gap of 0.83 eV, against a gap of 0.66 eV in r²SCAN with spin–orbit coupling.", "The sums count the calculated bands' states within 1.2 eV of the band edges, with BoltzTraP2's limit on the Fermi function's argument (fd._FD_XMAX) set to 60. For the second set, our script finds the mean squared velocity at each energy in bins of 0.005 meV, on up to eight randomly shifted k-meshes.", "BoltzTraP2 interpolated the bands from 414 k-points that symmetry leaves distinct, and misses further points near the edges by about 1 meV. The crystal's lattice planes lie up to 13.5 Å apart, so each k-point near a band edge was put on a line of 16 across the zone, at right angles to those planes. As a check, the sums were repeated with lines of half as many, and with a Fourier series that is smoother from one line to the next, each time with other random shifts. That changes the given tables of Seebeck coefficients and conductivities by 3% or less, with a coefficient's size taken as at least 86 μV/K and at most 500.", "The undoped crystal's own electrons and holes change the coefficient by 10 μV/K or more up to 10¹⁸ per cm³ at 900 K, and the second set's often at heavier doping and lower temperature too. Those values hang on the gap, and on giving electrons and holes the same relaxation time.", "The undoped values hang on the gap, and the coefficient above all on the assumption that electrons and holes have the same relaxation time. At 600 K they hold only for a perfect crystal, since a real one's defects can outnumber so few carriers. At 300 K so few carriers cross the gap that they aren't given.", "The highest power factor is sought among the dopings of 10¹⁷ to 10²¹ per cm³ that give the coefficient the carriers' own sign, and leave the Fermi level within 0.5 eV of the gap. At 300 and 600 K its coefficient is under 100 μV/K in size, so the carriers' own conduction of heat would leave a poor thermoelectric.", "The remaining notes are on the crystal's structure and ground state.", "The ground state's band edges weren't searched for again with spin–orbit coupling, so its gap with that may be too wide."]}, "run_times": {"this_property": ["r²SCAN single point, 2 runs (28 atoms): 23 s (12 k-points) and 37 s (48 k-points) on 4 vCPUs.", "r²SCAN single point with band energies, 2 runs (28 atoms, 45 k-points): 31 s (bands at 4 k-points) and 2.0 min (bands at 49 k-points) on 4 vCPUs.", "r²SCAN+SOC single point with band energies, 5 runs (28 atoms, 24 k-points): from 54 s (bands at 4 k-points) to 3.5 min (bands at 35 k-points) on 16 vCPUs, summing to 10 min.", "Gaussian-process model of a hybrid's correction to the bands, 3 runs: 1 to 2 s each on 4 vCPUs (AMD EPYC), summing to 4 s.", "HSE06+SOC single point with band energies, 5 runs (28 atoms, 6 k-points, bands at 6 k-points, light settings): 5.1 to 7.9 min each on 32 vCPUs (Intel Xeon), summing to 33 min.", "r²SCAN+SOC single point with band energies, 7 runs (28 atoms, 24 k-points): from 2.6 min (bands at 48 k-points) to 6.6 min (bands at 47 k-points) on 16 vCPUs (Intel Xeon), summing to 37 min.", "BoltzTraP2, band interpolation and Boltzmann transport, 3 runs (28 atoms, 21 bands): from 10 s (218 irreducible k-points) to 14 s (414 irreducible k-points) on 4 vCPUs (Intel Xeon), summing to 37 s.", "Together these used 31 vCPU-hours."]}}